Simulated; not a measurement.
{"formula": "In2TiCl5", "space_group": "Cm", "property": "relaxed structure and formation energy", "method": {"name": "r²SCAN+U+rVV10 (U = 1.4 eV on Ti)", "program": "dft", "known_error": "On oxides and halides with a U in our tests, it missed measured formation enthalpies by 0.03 eV per atom and volumes by 2% on average. Its competing phases and elements may have used any of our builds. Put on one zero, their energies agreed within 0.13 meV per atom in nine of ten, but about one magnetic run in fifty ended in another state."}, "notes": ["A learned potential took the relaxation's first steps, and DFT finished it. No distortion of lower symmetry was looked for, except any that an order of spins or orbitals brings, so the crystal may be unstable against one.", "The hull is built from a list of measured and predicted phases of these elements, in the same method. Most of those were relaxed by a learned potential and then loosely by DFT, which in a few left the potential's cell as it was.", "The energies of the metals with a U, and of O₂, F₂ and Cl₂, each have a shift that is fitted to measured formation enthalpies.", "A label such as Cl1 counts that element's sites, in the structure's order.", "The formation energy is relative to fcc In, Ti's fitted energy and Cl₂'s fitted energy.", "Our list of phases has no other structure of this formula, so none was compared.", "In our tests on five chlorides and bromides, the gap in r²SCAN with a U was up to 1.5 eV too narrow.", "r²SCAN+U+rVV10 can choose the wrong magnetic order, or give one to a crystal that really has none.", "A U can give moments to a compound with one d electron that really has none, as it does the metal SrVO₃, and VO₂, whose ions really pair."], "caution": "Some of these results are doubtful; see the notes after them.", "structure": {"cell": {"a": 8.82, "b": 10.769, "c": 6.501, "beta": 127.11}, "sites": [["In", "4b", 0, 0.2254, 0], ["Ti", "2a", 0.456, 0, 0.4199], ["Cl", "2a", 0.1673, 0, 0.357], ["Cl", "2a", 0.3817, 0, 0.0117], ["Cl", "2a", 0.7109, 0, 0.8548], ["Cl", "4b", 0.4606, 0.2283, 0.4117]], "relaxed_in": "r²SCAN+U+rVV10 (U = 1.4 eV on Ti)", "before_relaxation": {"source": "a calculated one from the Alexandria database", "space_group": "Cm", "cell": {"a": 9.327, "b": 11.353, "c": 6.641, "beta": 127.04}, "sites": [["In", "4b", 0, 0.2284, 0], ["Ti", "2a", 0.4463, 0, 0.3914], ["Cl", "2a", 0.1687, 0, 0.3202], ["Cl", "2a", 0.4423, 0, 0.0389], ["Cl", "2a", 0.7152, 0, 0.7884], ["Cl", "4b", 0.4341, 0.2165, 0.377]]}}, "values": {"formation_energy_eV_per_atom": -1.356, "energy_above_hull_meV_per_atom": 70, "band_gap_eV": 1.65, "gap_is_direct": false, "least_direct_gap_eV": 1.81, "density_g_per_cm3": 3.07, "volume_Å3_per_atom": 30.77, "magnetic_order": "ferromagnetic", "kind_of_order_is_decided_in_this_method": false, "net_moment_μB_per_formula_unit": 1.0, "dimensions_of_bonding": 3, "is_polar": true, "nearest_neighbours_Å": {"Ti–Cl": 2.32, "In–Cl": 2.94}, "neighbours": {"In": "5 Cl at 2.94 to 3.25 Å [1 more Cl at 3.66 Å]", "Ti": "5 Cl (3 at 2.32 and 2 at 2.46 Å)", "Cl1": "1 Ti at 2.32 Å and 2 In at 3.05 Å", "Cl2": "1 Ti at 2.32 Å and 2 In at 3.15 Å", "Cl3": "1 Ti at 2.32 Å and 2 In at 3.22 Å", "Cl4": "1 Ti at 2.46 Å and 2 In at 2.94 and 3.25 Å"}, "lowest_mixture_of_other_formulas": [{"formula": "TiCl3", "space_group": "P-1", "share_of_atoms": 0.5, "formation_energy_eV_per_atom": -1.898, "structure_is_from": "the Materials Project"}, {"formula": "In7Cl9", "space_group": "Pa-3", "share_of_atoms": 0.444, "formation_energy_eV_per_atom": -1.074, "structure_is_from": "the Materials Project"}, {"formula": "In", "share_of_atoms": 0.056}], "energy_above_that_mixture_meV_per_atom": 70}, "notes_on_the_results": {"notes": ["The lowest orders that were compared lie within 1 meV per magnetic atom of each other, so in this method the crystal would order only below about 10 K, if at all, unless other pairs of spins couple more strongly.", "The crystal's relaxation moved far from the starting structure.", "Through its 5 Cl, In shares edges with 1 In and 2 Ti, and corners with 3 In (In–Cl–In 92 to 140°) and 1 Ti. Through its 5 Cl, Ti shares edges with 4 In, and corners with 2 In.", "The magnetic order is undecided, since the lowest states are too close to rank with confidence.", "The gap depends on the order: in r²SCAN+U+rVV10 and on the same k-points, another state, with opposed spins and no net moment, has a gap that is 0.17 eV wider.", "Occupations of the d shells' natural orbitals, out of 1 for each spin, with U = 1.4 eV on Ti: Ti, majority 0.99, 0.27, 0.18, 0.16, 0.12 and minority 0.23, 0.17, 0.14, 0.10, 0.06.", "The electrons with a U may settle in several states, and this is the lowest that a search found in this cell.", "The band gap is indirect, from the zone-boundary point k = (0, 0, 0.5) to Γ. Both edges of the gap belong to the majority spin. The least direct gap within one spin lies at a point near k = (0.34, 0, 0.16). Here k is in the reciprocal axes of the conventional cell."]}, "run_times": {"relaxation_and_ground_state": ["The learned potential PET-MAD, first guess at the structure, which DFT may not use (8 atoms): 12 s on 4 vCPUs (AMD EPYC).", "r²SCAN+U+rVV10 single point, 13 runs: from 8 s (8 atoms, 3×3×3 k-mesh, light settings) to 40 s (8 atoms, 36 k-points, spin-polarised) on 4 vCPUs (Intel Xeon), summing to 4.3 min.", "r²SCAN+U+rVV10 single point, 2 runs (16 atoms, 18 k-points, spin-polarised, light settings): 22 to 28 s each on 16 vCPUs (Intel Xeon).", "r²SCAN+U+rVV10 search for the lowest filling of the orbitals, 2 runs (8 atoms, 12 k-points, spin-polarised, light settings): 20 to 82 s each on 4 vCPUs (Intel Xeon).", "r²SCAN+U+rVV10 relaxation, 4 runs (spin-polarised): from 25 s (8 atoms, 168 k-points, 2 steps) to 41 s (8 atoms, 36 k-points, 12 steps) on 16 vCPUs (Intel Xeon), summing to 2.2 min.", "r²SCAN+U+rVV10 single point with band energies, 3 runs (8 atoms, 192 k-points, spin-polarised): from 16 s (bands at 36 k-points) to 39 s (bands at 92 k-points) on 16 vCPUs (Intel Xeon), summing to 73 s.", "Together these used 92 vCPU-minutes."]}}